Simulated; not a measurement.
{"formula": "Ba2Ta2O7", "space_group": "Imma", "property": "Seebeck coefficient against doping and temperature", "of": {"carriers": "holes"}, "method": {"name": "Boltzmann equation at a constant relaxation time, on r²SCAN's bands with spin–orbit coupling", "program": "The DFT code and BoltzTraP2 26.3.1", "known_error": "In our only tests with gaps over 1 eV in r²SCAN, on three oxides and TiCoSb, whose gaps reach 2.2 eV, it fell short of all 14 measured coefficients, typically by a third."}, "notes": ["BoltzTraP2 interpolated the bands from 111 k-points that symmetry leaves distinct, and misses further points near the edges by about 4 meV.", "Each mass is that of one parabolic band with as many holes and the same conductivity or Seebeck coefficient.", "The values without an axis are for grains of all orientations side by side.", "While one sign of carrier conducts, the coefficient depends on how the relaxation time changes with energy, and not on its length. The second set of values has scattering in proportion to the density of states, which in doped crystals missed measurements by more, nearly always falling short, and sometimes had the wrong sign.", "Doping only moves the Fermi level in the static crystal's bands, which is crude at 10²¹ per cm³. Phonon drag and polarons are left out, and whether the crystal can be so doped or so heated isn't calculated.", "The remaining notes are on the crystal's structure and ground state.", "In a wide-gap oxide of Ti, V, Nb, Ta, Mo or W, the gap in r²SCAN is typically 0 to 15% below the measured edge of absorption, by our tests.", "With spin–orbit coupling a gap in r²SCAN is usually too narrow, so it needn't be nearer the real one than the gap without."], "caution": "Some of these results are doubtful; see the notes after them.", "values": {"net_doping_per_cm3": [1e+18, 1e+19, 1e+20, 1e+21], "seebeck_coefficient_microvolt_per_K": {"300 K": [670, 472, 278, 103], "600 K": [745, 547, 349, 156], "900 K": [792, 594, 396, 202]}, "seebeck_coefficient_with_scattering_by_density_of_states_microvolt_per_K": {"300 K": [599, 401, 209, 53], "600 K": [691, 493, 296, 110], "900 K": [744, 546, 348, 157]}, "seebeck_coefficient_by_axis_microvolt_per_K": {"a": {"300 K": [662, 464, 270, 102], "600 K": [751, 553, 356, 169], "900 K": [806, 608, 410, 219]}, "b": {"300 K": [659, 461, 266, 89], "600 K": [731, 532, 335, 141], "900 K": [777, 579, 381, 187]}, "c": {"300 K": [684, 486, 292, 114], "600 K": [754, 556, 358, 162], "900 K": [798, 600, 402, 207]}}, "conductivity_over_relaxation_time_1e18_per_ohm_m_s": {"300 K": [0.012, 0.12, 1.2, 9.8], "600 K": [0.0083, 0.083, 0.81, 7.0], "900 K": [0.0061, 0.061, 0.6, 5.4]}, "conductivity_over_relaxation_time_by_axis_1e18_per_ohm_m_s": {"a": {"300 K": [0.0055, 0.054, 0.53, 4.1], "600 K": [0.0037, 0.037, 0.36, 3.1], "900 K": [0.0029, 0.028, 0.28, 2.6]}, "b": {"300 K": [0.015, 0.15, 1.4, 11], "600 K": [0.0092, 0.092, 0.9, 7.3], "900 K": [0.0063, 0.063, 0.62, 5.4]}, "c": {"300 K": [0.016, 0.16, 1.6, 14], "600 K": [0.012, 0.12, 1.2, 10], "900 K": [0.0091, 0.091, 0.9, 8.2]}}, "fermi_level_below_the_valence_band_top_eV": {"300 K": [-0.14, -0.08, -0.01, 0.07], "600 K": [-0.34, -0.22, -0.1, 0.04], "900 K": [-0.56, -0.38, -0.2, -0.01]}, "conductivity_mass_in_electron_masses": {"300 K": [2.3, 2.3, 2.4, 2.9], "600 K": [3.4, 3.4, 3.5, 4.1], "900 K": [4.6, 4.6, 4.7, 5.3]}, "seebeck_mass_in_electron_masses": {"300 K": [3.9, 3.9, 4.0, 3.7], "600 K": [3.5, 3.5, 3.5, 3.2], "900 K": [3.4, 3.4, 3.4, 3.3]}, "highest_power_factor_over_relaxation_time_1e10_W_per_m_K2_s": {"300 K": 13, "600 K": 18, "900 K": 22}, "doping_at_that_power_factor_per_cm3": {"300 K": 4e+20, "600 K": 7e+20, "900 K": 1e+21}, "seebeck_coefficient_at_that_power_factor_microvolt_per_K": {"300 K": 161, "600 K": 187, "900 K": 202}, "gap_of_these_bands_eV": 3.35}, "structure": {"cell": {"a": 7.647, "b": 10.698, "c": 7.971}, "sites": [["Ba", "4a", 0, 0, 0], ["Ba", "4c", 0.25, 0.25, 0.25], ["Ta", "4b", 0, 0, 0.5], ["Ta", "4d", 0.25, 0.25, 0.75], ["O", "4e", 0, 0.25, 0.8358], ["O", "8h", 0, 0.0906, 0.2901], ["O", "16j", 0.1895, 0.1187, 0.5821]], "relaxed_in": "r²SCAN", "starting_structure": "a calculated one from the Materials Project"}, "ground_state": {"method": "r²SCAN", "program": "dft", "energy_above_hull_meV_per_atom": 52, "magnetic_order": "none"}, "notes_on_the_results": {"notes": ["The bands have a gap of 3.35 eV, against a gap of 3.48 eV without spin–orbit coupling.", "Within 0.3 eV of their top, the valence bands have maxima at the zone-boundary point k = (0.5, 0, 0.5) (2 valleys), at a point near k = (0, 0, 0.43) (2 valleys, 0.21 eV lower), at a point near k = (0.23, 0.5, 0.5) (4 valleys, 0.22 eV lower), at a point near k = (0.5, 0.5, 0.13) (4 valleys, 0.23 eV lower) and further off at other points. Here k is in the reciprocal axes of the conventional cell. Valleys with a barrier of under 15 meV between them count as one.", "The highest power factor is sought among the dopings of 10¹⁷ to 10²¹ per cm³ that give the coefficient the carriers' own sign, and leave the Fermi level within 0.5 eV of the gap. At 900 K it is still rising at one of those limits.", "The remaining notes are on the crystal's structure and ground state.", "Another structure of this formula, one from the Materials Project in space group Cmcm, lies 38 meV per atom below the crystal."]}, "run_times": {"this_property": ["r²SCAN+SOC single point with band energies, 3 runs (22 atoms, 3×3×3 k-mesh): from 19 s (bands at 13 k-points) to 63 s (bands at 111 k-points) on 16 vCPUs (AMD EPYC), summing to 1.8 min.", "BoltzTraP2, band interpolation and Boltzmann transport (22 atoms, 20 bands, 111 irreducible k-points): 5 s on 4 vCPUs (AMD EPYC).", "BoltzTraP2, band interpolation and search for valleys (22 atoms, 20 bands, 111 irreducible k-points): 2 s on 4 vCPUs (AMD EPYC).", "Together these used 29 vCPU-minutes."]}}